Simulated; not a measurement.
{"material": "amorphous Be₀.₆Zr₀.₄O₁.₄ on InP", "family": "amorphous insulators on silicon, germanium and other cubic channels", "design": {"channel": "InP", "host": "Be", "guest": "Zr", "share": 0.4, "nitrogen": 0}, "what": "one cell of amorphous Be₀.₆Zr₀.₄O₁.₄", "formula": "Be30Zr20O70", "method": "Quenched from the melt with the learned potential PET-MAD, which also gave the vibrations, and relaxed with its cell in r²SCAN (our DFT code). The gap with vibrations is from one snapshot, so its difference from the gap at rest is noisy. A gap is at Γ. It passes over one filled level for every 20 anions, and up to as many empty ones that are spread over fewer than ten atoms. The optical permittivity is from r²SCAN in VASP.", "check_against_measurements": {"summary": "This method failed its check, against internal photoemission from one group on 12 channels and photoemission from seven groups on silicon. Between channels, a change in the insulator's conduction edge over the channel's valence edge was 0.68 eV off (root mean square), where 0.5 was allowed and predicting no change gives 0.70. A change of insulator was 0.69 eV off for electrons, against 0.64, and 0.87 for holes, against 0.92. Without silica, both were about twice as far off as predicting no change. Against internal photoemission, the conduction edges of insulators other than silica lay 0.5 eV too low on silicon, on average, and 0.5 eV too high on germanium. Barriers for holes were 0.7 eV too high on average, and Al₂O₃'s and HfO₂'s on silicon 0.9 to 2.3 eV too high. Nine of the alloy channels weren't compared, SiGe among them. The channel's gap, which the barrier for electrons subtracts, is unchecked, as are the density, the permittivity and the bonds.", "properties": {}}, "caveats": ["By our own rule, a cell is partly crystallised if its cations' strongest Bragg peak is over half a perfect crystal's. Glassy ones have 0.15 to 0.4 of it, and some lie between.", "The hybrid's gaps of these glasses can miss those of real films by about 2 eV either way. Silica's is 9.9 eV against a measured 8.9 (Afanas'ev and Stesmans, 2000)."], "quench_ps": 14.7, "partly_crystallised": false, "density_g_cm3": 3.985, "optical_permittivity_zz": 3.529, "gap_ev": {"r2scan": 4.711, "hse06": 5.85, "dielectric_dependent_pbe0": 6.952, "dielectric_dependent_pbe0_with_vibrations": 6.579}, "cations": {"Be": {"anions_around": 3.767, "median_bond_angstrom": 1.62}, "Zr": {"anions_around": 6.2, "median_bond_angstrom": 2.107}}, "largest_force_left_ev_angstrom": 0.028, "structure_from_learned_potential": {"lattice_angstrom": [[11.06, 0.0, 0.0], [0.0, 11.06, 0.0], [0.0, 0.0, 11.06]], "sites_fractional": [["O", 0.2683, 0.2418, 0.9719], ["Be", 0.0175, 0.0252, 0.1461], ["O", 0.0659, 0.4749, 0.5584], ["O", 0.4598, 0.8036, 0.0223], ["Be", 0.8846, 0.5176, 0.8211], ["O", 0.3485, 0.8074, 0.2442], ["Be", 0.3099, 0.3299, 0.098], ["Zr", 0.6281, 0.5175, 0.2046], ["O", 0.8763, 0.0204, 0.0877], ["Be", 0.2294, 0.7896, 0.6909], ["O", 0.6424, 0.8706, 0.3362], ["O", 0.2016, 0.4914, 0.347], ["O", 0.4564, 0.3674, 0.5752], ["Zr", 0.3932, 0.1767, 0.5591], ["O", 0.3697, 0.9953, 0.5139], ["O", 0.4209, 0.2446, 0.1492], ["O", 0.9501, 0.53, 0.3715], ["O", 0.8141, 0.5419, 0.1933], ["Be", 0.0734, 0.4707, 0.4177], ["Be", 0.1656, 0.1869, 0.6737], ["O", 0.0262, 0.2869, 0.9537], ["O", 0.2151, 0.9266, 0.6831], ["O", 0.9031, 0.2503, 0.1629], ["O", 0.6742, 0.2762, 0.6705], ["O", 0.6922, 0.3417, 0.2333], ["Be", 0.5868, 0.5703, 0.9065], ["Zr", 0.8409, 0.6755, 0.3551], ["Zr", 0.997, 0.7365, 0.8736], ["Be", 0.3351, 0.7948, 0.0882], ["Be", 0.7154, 0.8858, 0.4692], ["O", 0.6137, 0.8552, 0.5623], ["Be", 0.3409, 0.5736, 0.9952], ["O", 0.0758, 0.3113, 0.7116], ["Be", 0.714, 0.4046, 0.7201], ["Zr", 0.5116, 0.7513, 0.3267], ["O", 0.8468, 0.6519, 0.8015], ["O", 0.6723, 0.8966, 0.0798], ["Be", 0.6764, 0.26, 0.5249], ["O", 0.0347, 0.048, 0.298], ["Zr", 0.9561, 0.968, 0.5009], ["O", 0.3526, 0.761, 0.6279], ["O", 0.1399, 0.6916, 0.7396], ["O", 0.3287, 0.2646, 0.3984], ["Zr", 0.8512, 0.1873, 0.9949], ["O", 0.6206, 0.4917, 0.7824], ["Zr", 0.1588, 0.1887, 0.3367], ["O", 0.6672, 0.6231, 0.3655], ["Be", 0.0283, 0.2252, 0.8211], ["O", 0.8919, 0.163, 0.8175], ["Be", 0.6068, 0.0314, 0.0498], ["Be", 0.5952, 0.7776, 0.0552], ["O", 0.6347, 0.0987, 0.1832], ["O", 0.4578, 0.863, 0.8203], ["O", 0.0952, 0.7142, 0.2587], ["O", 0.5698, 0.197, 0.4527], ["Be", 0.1393, 0.9427, 0.0051], ["Be", 0.0006, 0.4272, 0.971], ["O", 0.3112, 0.4687, 0.0857], ["O", 0.2997, 0.217, 0.7104], ["O", 0.2715, 0.0485, 0.2602], ["O", 0.8479, 0.8054, 0.4833], ["O", 0.5648, 0.6874, 0.1691], ["Be", 0.3187, 0.2784, 0.8421], ["Zr", 0.1476, 0.5019, 0.7178], ["O", 0.8496, 0.4284, 0.7114], ["O", 0.2841, 0.9251, 0.0222], ["O", 0.0744, 0.8915, 0.1298], ["Zr", 0.5497, 0.2393, 0.2752], ["Zr", 0.8714, 0.3697, 0.2874], ["O", 0.1895, 0.2676, 0.1716], ["Be", 0.7231, 0.4196, 0.9741], ["Be", 0.9943, 0.7749, 0.1585], ["Be", 0.7583, 0.7395, 0.863], ["O", 0.3098, 0.5329, 0.6094], ["O", 0.1333, 0.9012, 0.4613], ["O", 0.8373, 0.8455, 0.902], ["O", 0.9357, 0.144, 0.5801], ["Zr", 0.168, 0.565, 0.1734], ["O", 0.1146, 0.0862, 0.0512], ["O", 0.7069, 0.2882, 0.9415], ["Be", 0.3566, 0.6518, 0.5553], ["Zr", 0.3656, 0.4462, 0.4299], ["O", 0.4757, 0.0489, 0.9913], ["Be", 0.953, 0.0831, 0.7142], ["Zr", 0.1817, 0.8834, 0.2886], ["O", 0.0316, 0.5223, 0.8607], ["O", 0.0288, 0.3165, 0.394], ["O", 0.0953, 0.1069, 0.7693], ["Zr", 0.7648, 0.9712, 0.2394], ["O", 0.469, 0.2959, 0.8405], ["O", 0.492, 0.4306, 0.3019], ["O", 0.9707, 0.9433, 0.6772], ["O", 0.8709, 0.8085, 0.2325], ["O", 0.6325, 0.7095, 0.9188], ["O", 0.7932, 0.0111, 0.4172], ["O", 0.0873, 0.8932, 0.8858], ["O", 0.7888, 0.3234, 0.4592], ["Be", 0.4868, 0.7428, 0.8926], ["Be", 0.7821, 0.9397, 0.9855], ["Be", 0.9062, 0.5564, 0.0805], ["Zr", 0.9394, 0.3281, 0.5797], ["O", 0.2597, 0.6772, 0.0523], ["O", 0.0282, 0.4721, 0.1098], ["O", 0.4176, 0.633, 0.4331], ["O", 0.853, 0.4702, 0.9661], ["O", 0.186, 0.1304, 0.5323], ["O", 0.7043, 0.0624, 0.9377], ["O", 0.438, 0.599, 0.8874], ["Be", 0.1306, 0.2291, 0.0339], ["Be", 0.421, 0.9211, 0.947], ["O", 0.9721, 0.6836, 0.0491], ["O", 0.2792, 0.4235, 0.8201], ["Be", 0.1046, 0.9649, 0.7625], ["Zr", 0.4425, 0.4511, 0.7404], ["Be", 0.225, 0.9832, 0.5516], ["Zr", 0.6058, 0.179, 0.818], ["Zr", 0.317, 0.0996, 0.0873], ["Zr", 0.47, 0.9069, 0.6443], ["O", 0.5138, 0.0861, 0.6889], ["O", 0.6186, 0.4945, 0.0243]]}, "structure_after_r2scan": {"lattice_angstrom": [[11.039, -0.113, 0.079], [-0.113, 11.336, -0.074], [0.079, -0.074, 10.707]], "sites_fractional": [["O", 0.2703, 0.2386, 0.972], ["Be", 0.0195, 0.0222, 0.1438], ["O", 0.0629, 0.4766, 0.5671], ["O", 0.4659, 0.8057, 0.0237], ["Be", 0.8861, 0.5126, 0.8278], ["O", 0.3571, 0.8146, 0.2536], ["Be", 0.3086, 0.3274, 0.1011], ["Zr", 0.6264, 0.5289, 0.215], ["O", 0.8843, 0.0185, 0.0751], ["Be", 0.218, 0.7922, 0.677], ["O", 0.6598, 0.8614, 0.3187], ["O", 0.201, 0.498, 0.3524], ["O", 0.4569, 0.3647, 0.5733], ["Zr", 0.3913, 0.1779, 0.55], ["O", 0.3594, 0.0023, 0.5042], ["O", 0.4233, 0.2408, 0.1504], ["O", 0.9518, 0.5381, 0.3779], ["O", 0.8125, 0.5585, 0.1982], ["Be", 0.0717, 0.4771, 0.4235], ["Be", 0.164, 0.1869, 0.6728], ["O", 0.0278, 0.2853, 0.9606], ["O", 0.2158, 0.9291, 0.6841], ["O", 0.904, 0.2455, 0.1694], ["O", 0.6732, 0.2748, 0.6685], ["O", 0.7014, 0.356, 0.2128], ["Be", 0.5908, 0.5698, 0.908], ["Zr", 0.8421, 0.6806, 0.3636], ["Zr", 0.9988, 0.736, 0.8718], ["Be", 0.3437, 0.7922, 0.0956], ["Be", 0.708, 0.8862, 0.4608], ["O", 0.578, 0.846, 0.5278], ["Be", 0.3472, 0.57, 0.0033], ["O", 0.08, 0.3084, 0.7096], ["Be", 0.7138, 0.4009, 0.722], ["Zr", 0.5142, 0.7597, 0.3466], ["O", 0.8504, 0.6431, 0.8048], ["O", 0.6788, 0.8978, 0.074], ["Be", 0.6752, 0.2625, 0.5193], ["O", 0.0149, 0.0518, 0.2988], ["Zr", 0.9468, 0.9731, 0.4984], ["O", 0.3318, 0.7681, 0.5933], ["O", 0.1378, 0.6916, 0.7365], ["O", 0.3108, 0.2698, 0.4042], ["Zr", 0.8469, 0.1864, 0.9979], ["O", 0.6228, 0.4904, 0.7805], ["Zr", 0.1447, 0.1883, 0.339], ["O", 0.6686, 0.6283, 0.3795], ["Be", 0.0297, 0.2276, 0.8234], ["O", 0.8917, 0.1722, 0.8151], ["Be", 0.614, 0.0263, 0.0427], ["Be", 0.5994, 0.7782, 0.0598], ["O", 0.6521, 0.1022, 0.1722], ["O", 0.4493, 0.851, 0.8133], ["O", 0.1031, 0.7171, 0.2621], ["O", 0.5681, 0.2014, 0.4422], ["Be", 0.145, 0.9395, 0.0066], ["Be", 0.9984, 0.4216, 0.9797], ["O", 0.3091, 0.4649, 0.0907], ["O", 0.2999, 0.2134, 0.7073], ["O", 0.2629, 0.052, 0.261], ["O", 0.8349, 0.8136, 0.4937], ["O", 0.5651, 0.6909, 0.1764], ["Be", 0.3204, 0.2773, 0.8405], ["Zr", 0.1514, 0.5011, 0.7234], ["O", 0.85, 0.4236, 0.717], ["O", 0.2886, 0.9213, 0.0264], ["O", 0.0786, 0.8924, 0.1336], ["Zr", 0.5674, 0.2437, 0.2596], ["Zr", 0.8772, 0.3807, 0.2797], ["O", 0.188, 0.2678, 0.1746], ["Be", 0.7192, 0.4131, 0.9888], ["Be", 0.002, 0.7753, 0.1633], ["Be", 0.7616, 0.7329, 0.8602], ["O", 0.3176, 0.5357, 0.6156], ["O", 0.1246, 0.9049, 0.4617], ["O", 0.8401, 0.8405, 0.8933], ["O", 0.9311, 0.1453, 0.5763], ["Zr", 0.1666, 0.5653, 0.1798], ["O", 0.1211, 0.083, 0.051], ["O", 0.7012, 0.2842, 0.9475], ["Be", 0.355, 0.6486, 0.5479], ["Zr", 0.3665, 0.4422, 0.4294], ["O", 0.4806, 0.0444, 0.9862], ["Be", 0.9534, 0.0884, 0.7137], ["Zr", 0.1901, 0.8821, 0.2911], ["O", 0.034, 0.5166, 0.8686], ["O", 0.0273, 0.325, 0.3955], ["O", 0.0943, 0.1092, 0.7735], ["Zr", 0.7761, 0.9724, 0.2354], ["O", 0.4699, 0.2936, 0.8398], ["O", 0.4988, 0.4213, 0.3029], ["O", 0.9697, 0.9514, 0.6792], ["O", 0.8833, 0.8129, 0.2407], ["O", 0.6341, 0.7074, 0.9163], ["O", 0.7803, 0.0127, 0.4229], ["O", 0.0875, 0.892, 0.8864], ["O", 0.7879, 0.3271, 0.4536], ["Be", 0.4885, 0.7385, 0.8919], ["Be", 0.7873, 0.9391, 0.9739], ["Be", 0.9059, 0.5601, 0.0845], ["Zr", 0.9375, 0.3253, 0.5816], ["O", 0.2709, 0.6735, 0.0625], ["O", 0.0193, 0.4698, 0.1242], ["O", 0.4234, 0.6213, 0.4264], ["O", 0.8515, 0.4645, 0.9743], ["O", 0.1745, 0.1268, 0.5306], ["O", 0.7083, 0.0583, 0.9258], ["O", 0.4404, 0.5965, 0.89], ["Be", 0.1325, 0.2249, 0.0362], ["Be", 0.4225, 0.9159, 0.9466], ["O", 0.9798, 0.6814, 0.0522], ["O", 0.281, 0.4172, 0.822], ["Be", 0.1008, 0.969, 0.7642], ["Zr", 0.4459, 0.4481, 0.7423], ["Be", 0.216, 0.9881, 0.5487], ["Zr", 0.6024, 0.1755, 0.8174], ["Zr", 0.3189, 0.0987, 0.0854], ["Zr", 0.4492, 0.9102, 0.6383], ["O", 0.511, 0.0809, 0.6835], ["O", 0.6181, 0.4968, 0.0274]]}, "run_times": ["r²SCAN and HSE06 on the channel's crystal in our DFT code (8 atoms): 28 s on 16 vCPUs (AMD EPYC).", "melt, quench and vibrations of the glass with PET-MAD, 6 runs (120 atoms): 2,564 to 3,360 s each on 4 vCPUs (AMD EPYC).", "r²SCAN relaxation of the glass in our DFT code, 6 runs (120 atoms): 174 to 343 s each on 16 vCPUs (AMD EPYC, Intel Xeon).", "levels of the glass in our DFT code, once with HSE06 and twice with dielectric-dependent PBE0, 6 runs (120 atoms): 174 to 747 s each on 16 vCPUs (AMD EPYC, Intel Xeon).", "melt and quench of the insulator on the channel with PET-MAD, 10 runs (268 atoms): 1,334 to 3,686 s each on 16 vCPUs (AMD EPYC).", "r²SCAN relaxation of the stack in our DFT code, 10 runs (268 atoms): 171 to 715 s each on 16 vCPUs (AMD EPYC, Intel Xeon)."]}